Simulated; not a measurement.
{"formula": "MgO", "space_group": "Fm-3m", "property": "point defect", "of": {"defect": "interstitial O"}, "method": {"name": "r²SCAN supercell at one k-point, searched from several starting structures in PBEsol, corrected for its size, and set against HSE06's band edges, with the energies of the states that are stable or nearly so from a larger supercell of 160 atoms", "program": "VASP 6.6.1, with our DFT code for the band edges and the permittivity, and pydefect 0.10.1 for the correction", "known_error": "This sort of defect wasn't checked systematically, but donors' levels deeper than 0.1 eV were 0.4 eV from measured ones on average, and anion vacancies' 0.6 eV; formation energies were 0.5 eV off for Schottky and Frenkel pairs, nearly all in halides, and a like calculation of neutral oxygen vacancies was 0.8 eV off; those tests had no larger supercell."}, "notes": ["Charges from +2 to −2 were calculated, in a supercell of 78 atoms whose images lie 9.9 Å apart. There, at one mean-value k-point, away from Γ, VASP relaxed twelve defect structures with PBEsol, and then, with r²SCAN, the best at each charge that the defect held. A relaxation stops, often at its first step in the second functional, once it is predicted to gain under 4 meV more in the first or 8 meV in the second, and that gain is counted. One that runs out of steps may have up to 50 meV left. The size correction (after Kumagai and Oba) uses a static permittivity of 9.8.", "O₂ is taken as no richer than at 1000 K and 1 bar, and all else is at 0 K.", "Each charge's spin was chosen in PBEsol, at a k-point that splits degenerate levels, so a higher one may be the true one. Only the nearest neighbours are listed, so longer bonds may be left out. HSE06 often makes so wide a gap too narrow, by a few tenths of an eV or, in the widest, by over 2 eV, so levels may lie further from one edge or both than is given, and one just inside the true gap may be missed. The edges' error also passes into the formation energies of charged states, and of those with a shallow or localised carrier.", "The remaining notes are on the crystal's structure and ground state.", "The gap in r²SCAN is typically 20 to 30% too narrow, by our tests."], "caution": "Some of these results are doubtful; see the notes after them.", "structure": {"cell": {"a": 4.204}, "sites": [["Mg", "4a", 0, 0, 0], ["O", "4b", 0.5, 0.5, 0.5]], "relaxed_in": "r²SCAN", "starting_structure": "a measured one from the Crystallography Open Database"}, "values": {"host_band_gap_eV": 6.54, "stable_charges": [1, 0, -2], "further_charges_may_be_stable": true, "transition_levels": [{"charges": "+1/0", "above_valence_band_eV": 0.87, "below_conduction_band_eV": 5.67}, {"charges": "0/-2", "above_valence_band_eV": 5.02, "below_conduction_band_eV": 1.52}], "formation_energy_with_fermi_level_at_valence_band_top_eV": {"+1": 2.89, "0": 3.76, "-1": 8.82, "-2": 13.8}, "formation_energy_with_fermi_level_in_mid_gap_eV": 3.76, "growth_for_these_energies": {"favours_the_defect": "most", "chemical_potentials_from_elements_at_0_K_eV": {"O": -1.1}, "in_equilibrium_with": ["O₂ gas at 1000 K and 1 bar"]}, "opposite_growth": {"chemical_potentials_from_elements_at_0_K_eV": {"O": -5.95}, "in_equilibrium_with": ["elemental Mg"], "adds_to_formation_energy_eV": 4.85}, "unpaired_electrons": {"+1": 1, "0": 0, "-2": 0}, "capture_of_a_carrier": {"charge_before": -2, "captures": "hole", "zero_phonon_line_eV": 4.98, "relaxation_energy_eV": 2.13, "mean_phonon_energy_meV": 41, "huang_rhys_factor": 51.5, "classical_barrier_to_nonradiative_capture_eV": 0.95, "emission_peak_if_radiative_eV": 2.85, "emission_width_at_300_K_eV": 0.86}}, "ground_state": {"method": "r²SCAN", "program": "our DFT code", "energy_above_hull_meV_per_atom": 0, "magnetic_order": "none"}, "notes_on_the_results": {"notes": ["Aligned by the mean electrostatic potential, HSE06's valence-band top lies 0.84 eV below r²SCAN's, and its conduction-band bottom 0.04 eV above r²SCAN's, whose gap is 5.66 eV with the supercell's settings. Unless it is said below, a deep level stays put while those edges move, so its depth changes by that edge's shift.", "With r²SCAN, VASP also relaxed the states that are stable or nearly so in a larger supercell, of 160 atoms whose images lie 12.6 Å apart, and corrected them likewise. That changed their energies by −0.01 eV at +1, −0.04 eV at 0, −0.02 eV at −1 and −0.10 eV at −2. The results include those changes, while the structures, the relaxation that follows a capture and any other state's energy are the first cell's. Counting from the valence-band top, the first cell alone gave (+1/0) at 0.90 eV; (0/−1) at 5.04 eV; (−1/−2) at 5.06 eV.", "The level (0/−2) takes more than one electron at once, but there the charge −1 lies 0.04 eV higher, so near that a negative U isn't shown.", "At a charge of −2, it has 4 Mg at 1.84 Å. At a charge of 0, it has 1 O at 1.45 Å, and one O atom has moved 0.7 Å away from it. At a charge of +1, with one unpaired electron and 68% of the atoms' spin on four O, it has 1 O at 1.39 Å.", "From its element at 0 K, whatever else that would form, it costs 1.10 eV less.", "At a charge of −2 the defect can capture a hole from the valence-band top, which frees 4.98 eV. The atoms then move, by 5.0 amu^½ Å in mass-weighted distance, and give 2.13 eV to phonons, so the emission peaks at 2.85 eV. Of that relaxation, 0.61 eV is the correction for the cell's size, mostly for the ions' polarisation beyond it. The motion and its forces are only those within the cell. By the forces that set off that motion, the phonons' mean energy is 41 meV, and so the Huang–Rhys factor is 51. That makes the band 0.70 eV wide at half its height in the cold, and 0.86 eV at 300 K. The two states' parabolas cross 0.95 eV up, which is the classical barrier to capture without light. Any error in HSE06's gap passes into these energies. This capture is at the level (−1/−2), 4.98 eV above the valence-band top and 1.56 eV below the conduction-band bottom. That isn't among the levels above, since the state at a charge of −1 misses being stable by 0.04 eV where it comes nearest. In that state, with one unpaired electron and 89% of the atoms' spin on two O, it has 3 Mg at 1.85 Å and 1 O at 1.89 Å, and one O atom has moved 0.9 Å away from it. Stiff modes rule the phonons' mean energy, so the Huang–Rhys factor is a lower bound. The hole is taken from its band's edge, though by this method it first traps itself in this crystal, by 0.33 eV, which would lower the zero-phonon line by as much. In our tests in GaN, this method's emission peaks were 0.15 to 0.9 eV too low.", "With the Fermi level at the valence-band top, the formation energy is 4.46 eV at a charge of +2. By these runs that charge is never stable, and in a larger cell the defect may not keep it.", "The remaining notes are on the crystal's structure and ground state.", "Learned potentials relaxed some other structures of this formula and put them higher, and DFT didn't calculate them, so one may still be lower."]}, "run_times": {"this_property": ["Our DFT code, r²SCAN single point (2 atoms, 8×8×8 k-mesh): 4 s on 4 vCPUs (Intel Xeon).", "Our DFT code, HSE06 single point (2 atoms, 7×7×7 k-mesh): 2 s on 16 vCPUs (Intel Xeon).", "Our DFT code, r²SCAN single point with band energies (2 atoms, 10×10×10 k-mesh, bands at 4 k-points): 6 s on 4 vCPUs (Intel Xeon).", "Our DFT code, r²SCAN DFPT Γ-point phonons, permittivity and Born charges with their ground state (2 atoms, 8×8×8 k-mesh, 8×8×8 k-mesh for the density and further k-points of its own for the field's response): 7 s on 4 vCPUs (Intel Xeon).", "pydefect, finite-size charge corrections, 17 runs: 2 to 3 s each on 4 vCPUs, summing to 36 s.", "Its runs, timed or not, include those on the perfect crystal, and any on an element, but not those behind its hull of competing phases."]}}